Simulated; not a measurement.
{"formula": "Cs2Tl2ZnF6", "space_group": "C2/m", "property": "band gap", "method": {"name": "HSE06, without phonons or spin–orbit coupling, but for the values that name the coupling", "program": "dft"}, "notes": ["HSE06's band edges were sought on its k-mesh, at points where the ground state's bands lie at or near their edges, and where its own levels pointed to a narrower gap. So a place that symmetry doesn't fix is usually taken from those bands, and is only rough.", "The change that spin–orbit coupling makes to the gap is from HSE06 made self-consistent with it.", "In our tests on five halides of Tl or Pb, HSE06's gap with the coupling was 0.4 to 1.0 eV narrower than the measured one.", "Coordinates of k are in the reciprocal axes of the conventional cell."], "structure": {"cell": {"a": 7.123, "b": 12.011, "c": 6.195, "beta": 104.31}, "sites": [["Cs", "4g", 0, 0.3419, 0], ["Tl", "4h", 0, 0.1541, 0.5], ["Zn", "2a", 0, 0, 0], ["F", "4i", 0.1641, 0, 0.7444], ["F", "8j", 0.1663, 0.1202, 0.1754]], "relaxed_in": "r²SCAN", "starting_structure": "a calculated one from the Alexandria database"}, "values": {"band_gap_eV": 4.74, "gap_type": "indirect", "valence_top_at": "Γ", "conduction_bottom_at": "near k = (0.3, 1, 0.08)", "least_direct_gap_eV": 5.06, "least_direct_gap_at": "near k = (0.3, 1, 0.08)", "band_gap_with_spin_orbit_eV": 4.61, "least_direct_gap_with_spin_orbit_eV": 4.91}, "ground_state": {"method": "r²SCAN", "program": "dft", "energy_above_hull_meV_per_atom": 78, "band_gap_eV": 3.95, "band_gap_with_spin_orbit_eV": 3.81, "magnetic_order": "none"}, "notes_on_the_results": {"on_the_method": {"known_error": "In our tests on ten ionic halides to which it gave 4 to 6 eV, HSE06 was 1.1 to 2.6 eV narrower than the measured band gap."}}, "run_times": {"this_property": ["HSE06 single point with band energies, 2 runs (11 atoms, 3×3×3 k-mesh): 6 s (bands at 2 k-points) and 8 s (bands at 7 k-points) on 16 vCPUs (AMD EPYC).", "HSE06+SOC single point with band energies (11 atoms, 3×3×3 k-mesh, bands at 2 k-points): 39 s on 16 vCPUs (AMD EPYC).", "Together these used 14 vCPU-minutes."]}}